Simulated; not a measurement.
{"formula": "BaPu(BO3)2", "space_group": "R-3", "property": "relaxed structure and formation energy", "method": {"name": "r²SCAN+U (U = 1 eV on Pu)", "program": "dft", "known_error": "On 18 oxides and halides of Np and Pu in our tests, each left out of the fit of its elements' energies, it missed measured formation enthalpies by 0.04 eV per atom on average, but, partly against estimated enthalpies, it put some halides 0.05 to 0.27 too low."}, "notes": ["A learned potential took the relaxation's first steps, and DFT finished it. No distortion of lower symmetry was looked for, except any that an order of spins or orbitals brings, so the crystal may be unstable against one.", "The values with spin–orbit coupling rest on a further run, with no atom moved and the spins started along c. All the others leave it out.", "The hull is built from a list of measured and predicted phases of these elements, in the same method. Most of those were relaxed by a learned potential and then loosely by DFT, which in a few left the potential's cell as it was.", "The energies of the metals with a U, and of O₂, F₂ and Cl₂, each have a shift that is fitted to measured formation enthalpies.", "The density takes Pu's mass number as 244.", "The formation energy is relative to bcc Ba, Pu's fitted energy, α-rhombohedral B and O₂'s fitted energy.", "Our list of phases has no other structure of this formula, so none was compared.", "The moments on plutonium are the spins alone, without the orbital moment, which opposes the spin and is usually as large or larger. The real moments on plutonium, and their order, may be quite different, or they may vanish.", "Plutonium has no stable isotope, so this crystal is radioactive.", "The formation energy isn't corrected for spin–orbit coupling.", "In our tests on NpO₂ and PuO₂, the gap in r²SCAN+U was 0.9 to 1.4 eV too narrow (against the measured gaps in McCleskey et al., J. Appl. Phys. 113, 013515, 2013).", "r²SCAN+U can choose the wrong magnetic order, or give one to a crystal that really has none."], "caution": "Some of these results are doubtful; see the notes after them.", "values": {"formation_energy_eV_per_atom": -3.118, "energy_above_hull_meV_per_atom": 57, "band_gap_eV": 1.73, "gap_is_direct": true, "least_direct_gap_eV": 1.73, "density_g_per_cm3": 5.77, "volume_Å3_per_atom": 14.35, "magnetic_order": "ferromagnetic", "kind_of_order_is_decided_in_this_method": false, "net_moment_μB_per_formula_unit": 4.0, "band_gap_with_spin_orbit_eV": 1.89, "dimensions_of_bonding": 3, "is_polar": false, "nearest_neighbours_Å": {"B–O": 1.38, "Pu–O": 2.24, "Ba–O": 2.76}, "neighbours": {"Ba": "6 O at 2.76 Å [BaO₆ octahedron; 6 more O at 3.47 Å]", "Pu": "6 O at 2.24 Å [PuO₆ octahedron, angles 87 to 93°]", "B": "3 O at 1.38 Å", "O": "1 B at 1.38 Å, 1 Pu at 2.24 Å and 1 Ba at 2.76 Å"}, "lowest_mixture_of_other_formulas": [{"formula": "BaB2O4", "space_group": "P2_1/c", "share_of_atoms": 0.7, "formation_energy_eV_per_atom": -2.987, "structure_is_from": "our own calculations"}, {"formula": "PuO2", "space_group": "Fm-3m", "share_of_atoms": 0.3, "formation_energy_eV_per_atom": -3.613, "structure_is_from": "the Materials Project"}], "energy_above_that_mixture_meV_per_atom": 57}, "structure": {"cell": {"a": 5.262, "c": 17.959}, "sites": [["Ba", "3a", 0, 0, 0], ["Pu", "3b", 0, 0, 0.5], ["B", "6c", 0, 0, 0.241], ["O", "18f", 0.0458, 0.4432, 0.9089]], "relaxed_in": "r²SCAN+U (U = 1 eV on Pu)", "before_relaxation": {"source": "a calculated one from the Alexandria database", "space_group": "R-3", "cell": {"a": 5.292, "c": 18.132}, "sites": [["Ba", "3a", 0, 0, 0], ["Pu", "3b", 0, 0, 0.5], ["B", "6c", 0, 0, 0.2389], ["O", "18f", 0.0461, 0.4409, 0.9072]]}}, "notes_on_the_results": {"notes": ["Through its 6 O, Ba shares corners with 6 Pu and 6 B. Through its 6 O, Pu shares corners with 6 Ba and 6 B. Through its 3 O, B shares corners with 3 Ba and 3 Pu.", "The BaB₂O₄ in the mixture lies 8 meV per atom below a measured form, which is in space group R3c (COD 2015570).", "The magnetic order is undecided, since the lowest states are too close to rank with confidence.", "Occupations of the f shells' natural orbitals, out of 1 for each spin, with U = 1 eV on Pu: Pu, majority 0.99 × 4, 0.16 × 2, 0.13 and minority 0.11 × 2, 0.10, 0.04, 0.03 × 2, 0.00. These 5f orbitals are found without spin–orbit coupling, which would mix them, so the real states are combinations of them.", "The electrons with a U may settle in several states, and this is the lowest that a search found in this cell.", "The band gap is direct, at Γ. Both edges of the gap belong to the majority spin."]}, "run_times": {"relaxation_and_ground_state": ["The learned potential PET-OMat, first guess at the structure, which DFT may not use (10 atoms): 9 s on 4 vCPUs (Intel Xeon).", "r²SCAN+U single point, 11 runs (spin-polarised): from 5 s (10 atoms, 50 k-points, light settings) to 19 s (10 atoms, 245 k-points) on 4 vCPUs (AMD EPYC), summing to 2.0 min.", "r²SCAN+U single point, 5 runs (spin-polarised): from 11 s (10 atoms, 392 k-points) to 57 s (40 atoms, 64 k-points, light settings) on 16 vCPUs, summing to 2.3 min.", "r²SCAN+U search for the lowest filling of the orbitals, 2 runs (10 atoms, 25 k-points, spin-polarised, light settings): 5 to 10 s each on 4 vCPUs (AMD EPYC).", "r²SCAN+U relaxation (10 atoms, 81 k-points, spin-polarised, 8 steps): 26 s on 16 vCPUs (AMD EPYC).", "r²SCAN+U single point with band energies, 2 runs (10 atoms, 392 k-points, spin-polarised): 12 s (bands at 14 k-points) and 13 s (bands at 88 k-points) on 16 vCPUs (AMD EPYC).", "r²SCAN+U single point with band energies (10 atoms, 50 k-points, bands at 8 k-points, spin-polarised): 8 s on 4 vCPUs (AMD EPYC).", "r²SCAN+U+SOC single point with band energies (10 atoms, 50 k-points, bands at 8 k-points): 31 s on 4 vCPUs (AMD EPYC).", "r²SCAN+U+SOC single point with band energies (10 atoms, 50 k-points, with a search for the band edges over many further k-points): 37 s on 16 vCPUs (AMD EPYC).", "Together these used 72 vCPU-minutes."]}}